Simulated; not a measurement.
{"formula": "MgRuSi", "space_group": "Fmmm", "property": "relaxed structure and formation energy", "method": {"name": "r²SCAN", "program": "dft", "known_error": "On alloys and other crystals with few anions or none in our tests, it missed measured formation enthalpies by 0.05 eV per atom and volumes by 1.5% on average. Its competing phases and elements may have used any of our builds. Put on one zero, their energies agreed within 0.13 meV per atom in nine of ten, but about one magnetic run in fifty ended in another state."}, "notes": ["A learned potential took the relaxation's first steps, and DFT finished it. No distortion of lower symmetry was looked for, except any that an order of spins or orbitals brings, so the crystal may be unstable against one.", "The hull is built from a list of measured and predicted phases of these elements, in the same method. Most of those were relaxed by a learned potential and then loosely by DFT, which in a few left the potential's cell as it was.", "In our tests the cohesive energies of 22 transition metals missed by 0.4 eV per atom on average, and a compound carries its elements' errors in proportion.", "The states at the Fermi level are averaged over about 0.1 eV.", "The formation energy is relative to hcp Mg, hcp Ru and diamond Si."], "values": {"formation_energy_eV_per_atom": -0.468, "energy_above_hull_meV_per_atom": 51, "cohesive_energy_eV_per_atom": 4.69, "band_gap_eV": 0.0, "states_at_fermi_level_per_eV_per_atom": 0.09, "unenhanced_sommerfeld_coefficient_mJ_per_K2_per_mol_of_atoms": 0.21, "density_g_per_cm3": 5.08, "volume_Å3_per_atom": 16.73, "magnetic_order": "none", "dimensions_of_bonding": 3, "is_polar": false, "nearest_neighbours_Å": {"Si–Si": 2.35, "Ru–Si": 2.37, "Mg–Ru": 2.76}, "neighbours": {"Mg": "4 Ru at 2.76 Å, 2 Mg at 2.96 Å and 4 Si at 2.97 Å", "Ru": "4 Si (2 at 2.37 and 2 at 2.41 Å), 4 Mg at 2.76 Å and 3 Ru (2 at 3.01 and 1 at 3.10 Å)", "Si": "1 Si at 2.35 Å, 4 Ru (2 at 2.37 and 2 at 2.41 Å) and 4 Mg at 2.97 Å"}, "lowest_mixture_of_other_formulas": [{"formula": "MgRu6Si5", "space_group": "Immm", "share_of_atoms": 0.667, "formation_energy_eV_per_atom": -0.632, "structure_is_from": "Alexandria"}, {"formula": "Mg2Si", "space_group": "Fm-3m", "share_of_atoms": 0.167, "formation_energy_eV_per_atom": -0.204, "structure_is_from": "the Materials Project"}, {"formula": "Mg", "share_of_atoms": 0.167}], "energy_above_that_mixture_meV_per_atom": -12}, "structure": {"cell": {"a": 5.926, "b": 7.312, "c": 9.264}, "sites": [["Mg", "8f", 0.25, 0.25, 0.25], ["Ru", "8h", 0, 0.2121, 0], ["Si", "8g", 0.3018, 0, 0]], "relaxed_in": "r²SCAN", "before_relaxation": {"source": "a calculated one from the Alexandria database", "space_group": "Fmmm", "cell": {"a": 5.959, "b": 7.369, "c": 9.327}, "sites": [["Mg", "8f", 0.25, 0.25, 0.25], ["Ru", "8h", 0, 0.2129, 0], ["Si", "8g", 0.3011, 0, 0]]}}, "notes_on_the_results": {"notes": ["The crystal lies 51 meV per atom above another structure of this formula, one from OQMD in space group Pnma. That structure has a formation energy of −0.518 eV per atom and 15.3 Å³ per atom, and is listed with 12 atoms in its primitive cell. On its own mesh of k-points, that structure's gap is zero in r²SCAN.", "No lower state came from starting with parallel spins.", "It has no gap, as the valence and conduction bands overlap, by at least 0.25 eV."]}, "run_times": {"relaxation_and_ground_state": ["The learned potential PET-MAD, first guess at the structure, which DFT may not use (6 atoms): 9 s on 4 vCPUs (Intel Xeon).", "r²SCAN single point, 5 runs (6 atoms): from 6 s (300 k-points, light settings) to 22 s (972 k-points) on 4 vCPUs (Intel Xeon), summing to 62 s.", "r²SCAN relaxation (6 atoms, 384 k-points, 6 steps): 23 s on 4 vCPUs (Intel Xeon).", "r²SCAN single point with band energies, 2 runs (6 atoms, 576 k-points): 13 s (bands at 365 k-points) and 15 s (bands at 1,174 k-points) on 16 vCPUs (Intel Xeon).", "r²SCAN single point with band energies, 2 runs (6 atoms, 576 k-points): 8 s (bands at 25 k-points) and 11 s (bands at 46 k-points) on 4 vCPUs (Intel Xeon).", "Together these used 15 vCPU-minutes."]}}